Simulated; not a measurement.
{"formula": "KMoO3(IO3)", "space_group": "P2_1/c", "property": "infrared spectrum", "method": {"name": "r²SCAN, from the harmonic vibrations at Γ and the Born charges", "program": "dft", "known_error": "In our tests of r²SCAN on 200 measured infrared and Raman lines of 41 crystals, half of the frequencies were within 1.6% and nine in ten within 7%, soft ones worst, but no intensity was compared with a measurement."}, "notes": ["By symmetry, the optical modes are 27Ag + 27Bg, seen in Raman spectra alone; and 26Au + 25Bu, seen in infrared spectra alone.", "Only a few kinds of bond are examined in naming a mode's motion, so it may also stretch others.", "The lines are at their harmonic, transverse frequencies. Stability away from Γ wasn't calculated. Intensities are areas, averaged over directions and for a mole of the formula as it's written. A relative one has the largest as 100, and is null where symmetry forbids the line. Brackets give the direction of the field that is absorbed. Only the main shares of the kinetic energy are given.", "The values leave out spin–orbit coupling.", "The remaining notes are on the crystal's structure and ground state.", "In a wide-gap oxide of Ti, V, Nb, Ta, Mo or W, the gap in r²SCAN is typically 0 to 15% below the measured edge of absorption, by our tests."], "values": {"infrared_active_lines": 51, "strongest_line_cm-1": 633, "its_intensity_km_per_mol": 2345, "total_intensity_km_per_mol": 6851, "highest_polar_longitudinal_frequency_cm-1": 970, "lines": [{"frequency_cm-1": 49, "symmetry": "Bg", "relative_intensity": null, "raman_active": true, "kinetic_energy": "Mo 44%, O 29%"}, {"frequency_cm-1": 59, "symmetry": "Au (∥ b)", "relative_intensity": 0, "raman_active": false, "kinetic_energy": "I 60%, O 26%"}, {"frequency_cm-1": 73, "symmetry": "Ag", "relative_intensity": null, "raman_active": true, "kinetic_energy": "I 52%, O 30%"}, {"frequency_cm-1": 74, "symmetry": "Au (∥ b)", "relative_intensity": 0, "raman_active": false, "kinetic_energy": "K 48%, O 22%, Mo 17%"}, {"frequency_cm-1": 76, "symmetry": "Bu (⊥ b)", "relative_intensity": 0, "raman_active": false, "kinetic_energy": "K 48%, I 28%"}, {"frequency_cm-1": 78, "symmetry": "Ag", "relative_intensity": null, "raman_active": true, "kinetic_energy": "Mo 36%, O 34%, I 26%"}, {"frequency_cm-1": 83, "symmetry": "Ag", "relative_intensity": null, "raman_active": true, "kinetic_energy": "I 39%, K 25%, O 24%"}, {"frequency_cm-1": 85, "symmetry": "Bg", "relative_intensity": null, "raman_active": true, "kinetic_energy": "I 40%, K 24%, O 24%"}, {"frequency_cm-1": 87, "symmetry": "Au (∥ b)", "relative_intensity": 0, "raman_active": false, "kinetic_energy": "K 56%, I 23%, O 16%"}, {"frequency_cm-1": 87, "symmetry": "Ag", "relative_intensity": null, "raman_active": true, "kinetic_energy": "K 67%"}, {"frequency_cm-1": 88, "symmetry": "Bu (⊥ b)", "relative_intensity": 0, "raman_active": false, "kinetic_energy": "I 29%, K 29%, Mo 22%"}, {"frequency_cm-1": 89, "symmetry": "Bg", "relative_intensity": null, "raman_active": true, "kinetic_energy": "K 51%, I 31%"}, {"frequency_cm-1": 96, "symmetry": "Ag", "relative_intensity": null, "raman_active": true, "kinetic_energy": "K 81%"}, {"frequency_cm-1": 97, "symmetry": "Bu (⊥ b)", "relative_intensity": 2, "raman_active": false, "kinetic_energy": "K 52%, I 30%, O 16%"}, {"frequency_cm-1": 101, "symmetry": "Au (∥ b)", "relative_intensity": 1, "raman_active": false, "kinetic_energy": "K 49%, Mo 25%, O 19%"}, {"frequency_cm-1": 102, "symmetry": "Bg", "relative_intensity": null, "raman_active": true, "kinetic_energy": "I 51%, O 30%, K 19%"}, {"frequency_cm-1": 103, "symmetry": "Bu (⊥ b)", "relative_intensity": 0, "raman_active": false, "kinetic_energy": "K 59%, I 28%"}, {"frequency_cm-1": 105, "symmetry": "Bg", "relative_intensity": null, "raman_active": true, "kinetic_energy": "K 75%"}, {"frequency_cm-1": 110, "symmetry": "Ag", "relative_intensity": null, "raman_active": true, "kinetic_energy": "O 34%, I 32%, K 20%"}, {"frequency_cm-1": 115, "symmetry": "Bg", "relative_intensity": null, "raman_active": true, "kinetic_energy": "K 51%, I 29%"}, {"frequency_cm-1": 115, "symmetry": "Au (∥ b)", "relative_intensity": 3, "raman_active": false, "kinetic_energy": "O 59%, I 23%"}, {"frequency_cm-1": 123, "symmetry": "Au (∥ b)", "relative_intensity": 2, "raman_active": false, "kinetic_energy": "K 30%, I 28%, O 28%"}, {"frequency_cm-1": 125, "symmetry": "Ag", "relative_intensity": null, "raman_active": true, "kinetic_energy": "O 63%, Mo 17%"}, {"frequency_cm-1": 127, "symmetry": "Bu (⊥ b)", "relative_intensity": 3, "raman_active": false, "kinetic_energy": "K 74%, O 16%"}, {"frequency_cm-1": 128, "symmetry": "Au (∥ b)", "relative_intensity": 0, "raman_active": false, "kinetic_energy": "K 64%, O 21%"}, {"frequency_cm-1": 132, "symmetry": "Ag", "relative_intensity": null, "raman_active": true, "kinetic_energy": "K 74%"}, {"frequency_cm-1": 135, "symmetry": "Bg", "relative_intensity": null, "raman_active": true, "kinetic_energy": "K 42%, O 30%, Mo 25%"}, {"frequency_cm-1": 138, "symmetry": "Bg", "relative_intensity": null, "raman_active": true, "kinetic_energy": "I 34%, O 30%, Mo 20%"}, {"frequency_cm-1": 148, "symmetry": "Au (∥ b)", "relative_intensity": 3, "raman_active": false, "kinetic_energy": "O 61%, I 18%, K 17%"}, {"frequency_cm-1": 152, "symmetry": "Bu (⊥ b)", "relative_intensity": 2, "raman_active": false, "kinetic_energy": "O 77%"}, {"frequency_cm-1": 163, "symmetry": "Ag", "relative_intensity": null, "raman_active": true, "kinetic_energy": "O 55%, Mo 22%, I 21%"}, {"frequency_cm-1": 164, "symmetry": "Au (∥ b)", "relative_intensity": 5, "raman_active": false, "kinetic_energy": "O 87%"}, {"frequency_cm-1": 169, "symmetry": "Bg", "relative_intensity": null, "raman_active": true, "kinetic_energy": "O 77%"}, {"frequency_cm-1": 169, "symmetry": "Bu (⊥ b)", "relative_intensity": 0, "raman_active": false, "kinetic_energy": "O 78%"}, {"frequency_cm-1": 169, "symmetry": "Ag", "relative_intensity": null, "raman_active": true, "kinetic_energy": "O 72%, Mo 24%"}, {"frequency_cm-1": 177, "symmetry": "Au (∥ b)", "relative_intensity": 4, "raman_active": false, "kinetic_energy": "O 56%, Mo 32%"}, {"frequency_cm-1": 179, "symmetry": "Ag", "relative_intensity": null, "raman_active": true, "kinetic_energy": "O 77%"}, {"frequency_cm-1": 184, "symmetry": "Bu (⊥ b)", "relative_intensity": 0, "raman_active": false, "kinetic_energy": "O 67%, I 19%"}, {"frequency_cm-1": 184, "symmetry": "Au (∥ b)", "relative_intensity": 0, "raman_active": false, "kinetic_energy": "O 87%"}, {"frequency_cm-1": 186, "symmetry": "Bg", "relative_intensity": null, "raman_active": true, "kinetic_energy": "O 66%, Mo 24%"}, {"frequency_cm-1": 187, "symmetry": "Ag", "relative_intensity": null, "raman_active": true, "kinetic_energy": "O 77%"}, {"frequency_cm-1": 193, "symmetry": "Bu (⊥ b)", "relative_intensity": 3, "raman_active": false, "kinetic_energy": "O 59%, Mo 36%"}, {"frequency_cm-1": 202, "symmetry": "Bg", "relative_intensity": null, "raman_active": true, "kinetic_energy": "O 75%"}, {"frequency_cm-1": 210, "symmetry": "Ag", "relative_intensity": null, "raman_active": true, "kinetic_energy": "O 74%, I 16%"}, {"frequency_cm-1": 214, "symmetry": "Au (∥ b)", "relative_intensity": 2, "raman_active": false, "kinetic_energy": "O 55%, Mo 32%"}, {"frequency_cm-1": 222, "symmetry": "Bg", "relative_intensity": null, "raman_active": true, "kinetic_energy": "O 80%"}, {"frequency_cm-1": 229, "symmetry": "Bu (⊥ b)", "relative_intensity": 2, "raman_active": false, "kinetic_energy": "O 67%, Mo 19%"}, {"frequency_cm-1": 230, "symmetry": "Ag", "relative_intensity": null, "raman_active": true, "kinetic_energy": "O 57%, Mo 38%"}, {"frequency_cm-1": 231, "symmetry": "Bg", "relative_intensity": null, "raman_active": true, "kinetic_energy": "O 91%"}, {"frequency_cm-1": 244, "symmetry": "Bu (⊥ b)", "relative_intensity": 5, "raman_active": false, "kinetic_energy": "O 94%"}, {"frequency_cm-1": 246, "symmetry": "Au (∥ b)", "relative_intensity": 0, "raman_active": false, "kinetic_energy": "O 81%"}, {"frequency_cm-1": 263, "symmetry": "Bu (⊥ b)", "relative_intensity": 0, "raman_active": false, "kinetic_energy": "O 99%"}, {"frequency_cm-1": 265, "symmetry": "Ag", "relative_intensity": null, "raman_active": true, "kinetic_energy": "O 85%"}, {"frequency_cm-1": 268, "symmetry": "Au (∥ b)", "relative_intensity": 9, "raman_active": false, "kinetic_energy": "O 73%, Mo 23%"}, {"frequency_cm-1": 286, "symmetry": "Bg", "relative_intensity": null, "raman_active": true, "kinetic_energy": "O 96%"}, {"frequency_cm-1": 310, "symmetry": "Bu (⊥ b)", "relative_intensity": 6, "raman_active": false, "kinetic_energy": "O 91%"}, {"frequency_cm-1": 319, "symmetry": "Bu (⊥ b)", "relative_intensity": 0, "raman_active": false, "kinetic_energy": "O 96%"}, {"frequency_cm-1": 325, "symmetry": "Bg", "relative_intensity": null, "raman_active": true, "kinetic_energy": "O 94%"}, {"frequency_cm-1": 337, "symmetry": "Au (∥ b)", "relative_intensity": 0, "raman_active": false, "kinetic_energy": "O 79%, Mo 18%"}, {"frequency_cm-1": 344, "symmetry": "Bg", "relative_intensity": null, "raman_active": true, "kinetic_energy": "O 88%"}, {"frequency_cm-1": 344, "symmetry": "Ag", "relative_intensity": null, "raman_active": true, "kinetic_energy": "O 91%"}, {"frequency_cm-1": 357, "symmetry": "Bu (⊥ b)", "relative_intensity": 3, "raman_active": false, "kinetic_energy": "O 84%"}, {"frequency_cm-1": 360, "symmetry": "Bg", "relative_intensity": null, "raman_active": true, "kinetic_energy": "O 95%"}, {"frequency_cm-1": 366, "symmetry": "Au (∥ b)", "relative_intensity": 9, "raman_active": false, "kinetic_energy": "O 94%"}, {"frequency_cm-1": 367, "symmetry": "Ag", "relative_intensity": null, "raman_active": true, "kinetic_energy": "O 87%"}, {"frequency_cm-1": 370, "symmetry": "Bg", "relative_intensity": null, "raman_active": true, "kinetic_energy": "O 79%, Mo 19%"}, {"frequency_cm-1": 373, "symmetry": "Ag", "relative_intensity": null, "raman_active": true, "kinetic_energy": "O 91%"}, {"frequency_cm-1": 374, "symmetry": "Bu (⊥ b)", "relative_intensity": 3, "raman_active": false, "kinetic_energy": "O 89%"}, {"frequency_cm-1": 383, "symmetry": "Au (∥ b)", "relative_intensity": 6, "raman_active": false, "kinetic_energy": "O 89%"}, {"frequency_cm-1": 396, "symmetry": "Ag", "relative_intensity": null, "raman_active": true, "kinetic_energy": "O 96%"}, {"frequency_cm-1": 398, "symmetry": "Au (∥ b)", "relative_intensity": 4, "raman_active": false, "kinetic_energy": "O 96%"}, {"frequency_cm-1": 400, "symmetry": "Bg", "relative_intensity": null, "raman_active": true, "kinetic_energy": "O 97%"}, {"frequency_cm-1": 415, "symmetry": "Bu (⊥ b)", "relative_intensity": 8, "raman_active": false, "kinetic_energy": "O 64%, Mo 32%"}, {"frequency_cm-1": 415, "symmetry": "Ag", "relative_intensity": null, "raman_active": true, "kinetic_energy": "O 97%"}, {"frequency_cm-1": 422, "symmetry": "Au (∥ b)", "relative_intensity": 0, "raman_active": false, "kinetic_energy": "O 92%"}, {"frequency_cm-1": 426, "symmetry": "Bu (⊥ b)", "relative_intensity": 0, "raman_active": false, "kinetic_energy": "O 96%"}, {"frequency_cm-1": 442, "symmetry": "Bg", "relative_intensity": null, "raman_active": true, "kinetic_energy": "O 67%, Mo 32%"}, {"frequency_cm-1": 442, "symmetry": "Bu (⊥ b)", "relative_intensity": 5, "raman_active": false, "kinetic_energy": "O 78%"}, {"frequency_cm-1": 445, "symmetry": "Au (∥ b)", "relative_intensity": 2, "raman_active": false, "kinetic_energy": "O 93%"}, {"frequency_cm-1": 462, "symmetry": "Bg", "relative_intensity": null, "raman_active": true, "kinetic_energy": "O 85%"}, {"frequency_cm-1": 470, "symmetry": "Ag", "relative_intensity": null, "raman_active": true, "kinetic_energy": "O 87%"}, {"frequency_cm-1": 633, "symmetry": "Au (∥ b)", "relative_intensity": 100, "raman_active": false, "kinetic_energy": "O 94%", "motion": "stretches Mo–O"}, {"frequency_cm-1": 639, "symmetry": "Ag", "relative_intensity": null, "raman_active": true, "kinetic_energy": "O 93%", "motion": "stretches Mo–O"}, {"frequency_cm-1": 661, "symmetry": "Bg", "relative_intensity": null, "raman_active": true, "kinetic_energy": "O 91%", "motion": "stretches I–O"}, {"frequency_cm-1": 661, "symmetry": "Bu (⊥ b)", "relative_intensity": 39, "raman_active": false, "kinetic_energy": "O 91%", "motion": "stretches I–O"}, {"frequency_cm-1": 665, "symmetry": "Ag", "relative_intensity": null, "raman_active": true, "kinetic_energy": "O 92%", "motion": "stretches I–O"}, {"frequency_cm-1": 691, "symmetry": "Au (∥ b)", "relative_intensity": 2, "raman_active": false, "kinetic_energy": "O 89%", "motion": "stretches I–O"}, {"frequency_cm-1": 701, "symmetry": "Ag", "relative_intensity": null, "raman_active": true, "kinetic_energy": "O 91%", "motion": "stretches I–O"}, {"frequency_cm-1": 713, "symmetry": "Bu (⊥ b)", "relative_intensity": 2, "raman_active": false, "kinetic_energy": "O 91%", "motion": "stretches I–O"}, {"frequency_cm-1": 718, "symmetry": "Au (∥ b)", "relative_intensity": 0, "raman_active": false, "kinetic_energy": "O 91%", "motion": "stretches I–O"}, {"frequency_cm-1": 719, "symmetry": "Bg", "relative_intensity": null, "raman_active": true, "kinetic_energy": "O 89%", "motion": "stretches I–O"}, {"frequency_cm-1": 815, "symmetry": "Bu (⊥ b)", "relative_intensity": 18, "raman_active": false, "kinetic_energy": "O 82%, Mo 16%", "motion": "stretches Mo–O"}, {"frequency_cm-1": 819, "symmetry": "Bg", "relative_intensity": null, "raman_active": true, "kinetic_energy": "O 82%, Mo 16%", "motion": "stretches Mo–O"}, {"frequency_cm-1": 835, "symmetry": "Ag", "relative_intensity": null, "raman_active": true, "kinetic_energy": "O 86%", "motion": "stretches Mo–O"}, {"frequency_cm-1": 843, "symmetry": "Au (∥ b)", "relative_intensity": 3, "raman_active": false, "kinetic_energy": "O 87%", "motion": "stretches Mo–O"}, {"frequency_cm-1": 850, "symmetry": "Bu (⊥ b)", "relative_intensity": 10, "raman_active": false, "kinetic_energy": "O 89%", "motion": "stretches I–O"}, {"frequency_cm-1": 852, "symmetry": "Bg", "relative_intensity": null, "raman_active": true, "kinetic_energy": "O 89%", "motion": "stretches I–O"}, {"frequency_cm-1": 856, "symmetry": "Ag", "relative_intensity": null, "raman_active": true, "kinetic_energy": "O 89%", "motion": "stretches I–O"}, {"frequency_cm-1": 858, "symmetry": "Au (∥ b)", "relative_intensity": 0, "raman_active": false, "kinetic_energy": "O 88%", "motion": "stretches I–O"}, {"frequency_cm-1": 874, "symmetry": "Bg", "relative_intensity": null, "raman_active": true, "kinetic_energy": "O 87%", "motion": "stretches Mo–O"}, {"frequency_cm-1": 875, "symmetry": "Bu (⊥ b)", "relative_intensity": 10, "raman_active": false, "kinetic_energy": "O 86%", "motion": "stretches Mo–O"}, {"frequency_cm-1": 939, "symmetry": "Au (∥ b)", "relative_intensity": 1, "raman_active": false, "kinetic_energy": "O 90%", "motion": "stretches Mo–O"}, {"frequency_cm-1": 940, "symmetry": "Ag", "relative_intensity": null, "raman_active": true, "kinetic_energy": "O 89%", "motion": "stretches Mo–O"}, {"frequency_cm-1": 953, "symmetry": "Bu (⊥ b)", "relative_intensity": 10, "raman_active": false, "kinetic_energy": "O 93%", "motion": "stretches Mo–O"}, {"frequency_cm-1": 961, "symmetry": "Bg", "relative_intensity": null, "raman_active": true, "kinetic_energy": "O 92%", "motion": "stretches Mo–O"}]}, "structure": {"cell": {"a": 7.536, "b": 7.497, "c": 10.77, "beta": 112.26}, "sites": [["K", "4e", 0.0847, 0.2302, 0.4259], ["Mo", "4e", 0.4889, 0.4984, 0.2199], ["I", "4e", 0.3092, 0.6756, 0.4552], ["O", "4e", 0.0651, 0.7145, 0.3519], ["O", "4e", 0.2703, 0.5473, 0.589], ["O", "4e", 0.268, 0.5693, 0.1011], ["O", "4e", 0.3487, 0.0259, 0.8678], ["O", "4e", 0.3555, 0.0505, 0.3566], ["O", "4e", 0.4717, 0.2421, 0.6981]], "relaxed_in": "r²SCAN", "starting_structure": "a calculated one from the Materials Project"}, "ground_state": {"method": "r²SCAN", "program": "dft", "energy_above_hull_meV_per_atom": 0, "magnetic_order": "none"}, "notes_on_the_results": {"notes": ["The Born charges, as means over directions and each element's atoms, are 1.32 for K, 5.49 for Mo, 3.73 for I and −1.76 for O. A line's dipole needn't follow from the mean Born charges, since their principal values run from 3.50 to 8.03 for Mo, from 2.35 to 4.95 for I and from −5.78 to −0.52 for O."]}, "run_times": {"this_property": ["r²SCAN DFPT Γ-point phonons, permittivity and Born charges with their ground state (36 atoms, 3×3×3 k-mesh, further k-points of its own for the field's response): 2.2 min on 16 vCPUs (AMD EPYC)."]}}